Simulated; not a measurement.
{"step": "SiH2Cl2* → SiH2Cl* + Cl*", "covered_by": "Cl*, 14 in the cell, or 9.2 a nm²", "face": "TaSi₂(10-12)", "about": "Part of a network of reactions for the thermal atomic layer deposition of TaSi2 on itself. The slab was cut from the crystal at rev-vdW-DF2's lattice (a = 4.800, c = 6.586 Å), and is 7.6 Å thick, with its lowest 52% of atoms held and Si outermost. In rev-vdW-DF2 it had the lowest surface energy of 24 endings of 6 low-index faces that aren't polar, each in its smallest cell, at chemical potentials midway between those of the film's equilibria with its two neighbouring solids. In rev-vdW-DF2's tests of this slab with Cl, CO and an adatom, a finer k-mesh than the energies' moved an energy of adsorption by up to 0.009 eV (0.6%), a wider cell (where the site was the same) by 0.01 eV (0.7%), and more held layers by 0.06 eV (3.8%), where the percentages are of those energies' mean size.", "method": "Plane-wave PAW DFT in our DFT code. rev-vdW-DF2 made the structures and vibrations, from starts that learned potentials proposed, and r²SCAN+rVV10, optB88-vdW and RPBE are single points on those structures. optB88-vdW is close kin to rev-vdW-DF2, so their agreement shows little. RPBE has no dispersion, so it binds large fragments too weakly, to the slab and to each other. A star marks what is adsorbed. Energies are electronic, with no zero-point energy unless they say so. PET-MAD ran with D3 dispersion. The slab is Ta27Si60, with its lowest 45 atoms held, in a cell of 1.53 nm² by 25 Å, with a dipole correction. Its k-mesh is 2×2 shifted for structures and 3×3 shifted for energies, which are extrapolated from a Gaussian smearing of 0.2 eV. Each energy had a search for lower electronic states. rev-vdW-DF2's also tested for a magnet, and the other methods have spin only where it found one. In a bond or a structure the slab's atoms are marked (s) and the layer's (l), and z is from the slab's highest atom under the layer alone. Atoms count as bonded within 1.22 times the sum of their covalent radii plus 0.1 Å, and hollows of different stacking aren't told apart. Wavenumbers are with the slab held still, so by the reduced mass the stretch of a bond to one of its atoms is too low, by up to about half where that atom is much the lighter. The layer is held still too, so the stretch of a heavy atom's bond to one of its light atoms can be several times too low. The layer's copies are spectators, and whatever the equation names is added to them. Every structure has that same count, which stay whole on the slab but are arranged anew, and its energy is taken against the layer alone, as its own search arranged it, which needn't be the lowest way. What is added can squeeze the spectators into the rest of a small cell, which can cost more than on a wide face at this coverage. Only a metal atom that is added, bare or in a complex, may bond to spectators, and not if one of its ligands is their like. Any other bond to one counts as another species, and so as another step. Whether such a layer would form, or last at a process's temperature, isn't tested here. Each reactant and product is at its lowest found, in a cell of its own with the whole layer. But SiH2Cl2* was sought by landing the free molecule, so a lower form may lie behind a barrier. A path may pass through such a form, and the values still count from the given one.", "the_layer_alone_in_rev-vdW-DF2": {"copies_by_their_bonds": {"Cl to 1 Si and 1 Ta": 8, "Cl to 1 Si": 6}, "it_rebuilds_the_face": "It moves atoms of the slab by up to about 1.4 Å."}, "search": "The learned potential PET-MAD began 18 scans and 40 guesses with the bonds half made, tried tops in 112 further arrangements of the spectators, and refined the lowest. DFT tried 2 of its lowest paths, and a lower one may exist. Moves between sites, of the spectators too, are taken to be faster than the step.", "known_errors": ["Against 15 barriers of small molecules on Ru, Rh, Ir and NiAl, derived from measurements (three are those of functionals that match molecular beams, one of them RPBE), the mean absolute error was 0.41 eV (46% of the mean size) in rev-vdW-DF2, 0.50 (55%) in r²SCAN+rVV10, 0.35 (39%) in optB88-vdW and 0.16 (18%) in RPBE. On average rev-vdW-DF2 put the 7 from the gas 0.56 eV (77%) too low, the 5 splittings on the surface 0.29 eV (31%) too low and the 3 recombinations 0.28 eV (22%) too high. In rev-vdW-DF2, 29 differences between them of over 0.2 eV (0.87 on average) were 58% off, and 86% had the right sign. So rev-vdW-DF2 missed our pass mark (0.2 eV and 25%, with differences under 50% off and 85% right in sign). RPBE met it. Trends between faces are barely tested. No measured case had a halogen, a precursor or a large ligand, or was on Mo or a silicide.", "That check is of clean faces. Among spectators only two values were checked, water's binding among O on Ru and CO's barrier to burning among O on Rh (with 0.44 of a layer, against the measured 0.5), and the mean absolute error was 0.18 eV (20% of the mean size) in rev-vdW-DF2, 0.33 (37%) in r²SCAN+rVV10, 0.18 (21%) in optB88-vdW and 0.27 (30%) in RPBE. These are too few for a pass.", "A lower arrangement may exist. A fragment that is no step's reactant has seldom had such a start.", "Of 161 random states and tops on covered faces, a search twice as long from another seed found one lower by over 0.1 eV for 29 (18%), by 1.12 eV at most, and only a higher one for 25. It found one for 1 of the 2 that had none.", "In 14 random cases with no spin in the narrower cells, VASP's r²SCAN+rVV10 gave the saddles' heights over their two ends within 0.008 eV of this program's on average (1.0% of their mean size), and 0.04 eV at worst."], "outcome": "On the lowest proposed path DFT couldn't converge this step's saddle, so the barrier is only an estimate, which may be too high or too low. The top is no stationary point: DFT relaxed it with its reacting coordinates held where PET-MAD's path was highest, and with springs on any other bond within the adsorbate that was about to part. ", "top_above_the_reactants_eV": {"clean": {"rev-vdW-DF2": 0.25, "r²SCAN+rVV10": 0.23, "optB88-vdW": 0.29, "RPBE": 0.25}}, "top_above_the_free_molecule_eV": {"clean": {"rev-vdW-DF2": -0.63, "r²SCAN+rVV10": -0.68, "optB88-vdW": -0.44, "RPBE": 0.28}}, "top_above_the_products_eV": {"clean": {"rev-vdW-DF2": 0.89, "r²SCAN+rVV10": 0.98, "optB88-vdW": 0.86, "RPBE": 0.75}}, "reaction_energy_eV": {"covered": {"rev-vdW-DF2": 1.1, "r²SCAN+rVV10": 1.46, "optB88-vdW": 1.25, "RPBE": 2.59, "range": "1.49 eV, 93% of their mean size (0.36 eV without RPBE)", "signs": "agree"}, "clean": {"rev-vdW-DF2": -0.64, "r²SCAN+rVV10": -0.75, "optB88-vdW": -0.57, "RPBE": -0.5}}, "in_rev-vdW-DF2": {"apart": {"SiH2Cl2*": "it lies clear of the slab", "Cl*": "Cl to 1 Si and 1 Ta", "SiH2Cl*": "Si to 1 Si"}, "at_the_top": {"bonds_to_the_slab_Å": {"Si2–Ta(s)": [2.54, 2.56], "Si2–Si(s)": [2.63, 2.87], "H3–Ta(s)": [1.85], "H4–Ta(s)": [1.88], "Cl5–Si(s)": [2.17]}, "own_bonds_Å": {"Cl1–Si2": 2.04, "Si2–H3": 1.73, "Si2–H4": 1.75}, "bader_charge_e": -0.93, "bader_charges_e": {"Cl1": -0.69, "Si2": 1.36, "H3": -0.48, "H4": -0.45, "Cl5": -0.67}, "work_function_eV": {"the_layer_alone": 5.46, "with_it": 5.43}, "wavenumbers_cm-1": "11 108 119 153 178 211 242 281 546 572 687 899 976 1536 1615", "to_the_nearest_spectators_Å": ["Cl5–Cl(l) 3.23", "H4–Cl(l) 3.29", "Cl5–Cl(l) 3.33"]}}, "notes": ["SiH2Cl2* is bound differently on the clean face (Si to 1 Si and 2 Ta; H to 1 Ta (×2)), so the two faces' values are of unlike states.", "In RPBE the reactant lies above the free molecule at this structure, so barriers and rates from that state mean little there."], "doubts": ["Some of these results are doubtful; see the notes after them."], "notes_on_the_results": {"doubts": ["SiH2Cl2*, with the layer, moves an atom of the slab by about 2.0 Å, so it doesn't simply lie on the face as that was cut.", "On PET-MAD 21 of 112 starts of SiH2Cl2* broke up, so it may split where it reaches the slab, as most of those starts put it in a ready hole in the layer. Its state is only the lowest that stayed whole.", "In rev-vdW-DF2 2 of 4 starts of SiH2Cl2* on the clean face didn't stay as they were. The lowest of those became SiHCl2* + H*, 0.06 eV above the given state, which may be short-lived.", "In rev-vdW-DF2 2 of 5 starts of Cl* didn't stay as they were. The lowest of those moved an atom of the surface by 2.3 Å, 0.40 eV below the given state, which may be short-lived.", "SiH2Cl*, with the layer, moves an atom of the slab by about 1.34 Å, so it doesn't simply lie on the face as that was cut.", "The top, with the layer, moves an atom of the slab by about 1.73 Å, so it doesn't simply lie on the face as that was cut.", "The layer itself may not last. In rev-vdW-DF2 a structure of it in which one of the slab's atoms left its site lay 0.32 eV lower, and was set aside."]}, "run_times": ["a search for a fragment's layers with the learned potential PET-MAD (108 atoms): 3,490 s on 16 vCPUs (AMD EPYC).", "anneals by molecular dynamics, and relaxations with a learned potential, and not DFT (101 atoms): 125 s on one shared H100.", "relaxations with a learned potential, and not DFT (101 atoms): 1 s on one shared H100.", "rev-vdW-DF2 relaxation of a slab in our DFT code, 5 runs (101 atoms): 120 to 500 s each on 16 vCPUs (AMD EPYC, Intel Xeon).", "rev-vdW-DF2 single point on a slab in our DFT code, with a search for lower electronic states, 3 runs (101 to 106 atoms): 53 to 432 s each on 16 vCPUs (AMD EPYC).", "a search for a fragment's poses with the learned potential PET-MAD (92 atoms): 640 s on 16 vCPUs (AMD EPYC).", "a search for a step's saddles with the learned potential PET-MAD, 2 runs (92 to 106 atoms): 1,084 to 2,562 s each on 16 vCPUs (AMD EPYC).", "a search for a fragment's poses among spectators with the learned potential PET-MAD (106 atoms): 1,491 s on 16 vCPUs (Intel Xeon).", "rev-vdW-DF2 search for a saddle and its ends in our DFT code, with the learned potential PET-MAD choosing the steps (106 atoms): 3,471 s on 16 vCPUs (Intel Xeon).", "r²SCAN+rVV10 single point on a slab in our DFT code, with a search for lower electronic states, 2 runs (101 to 106 atoms): 234 to 291 s each on 16 vCPUs (AMD EPYC).", "optB88-vdW single point on a slab in our DFT code, with a search for lower electronic states, 2 runs (101 to 106 atoms): 78 to 100 s each on 16 vCPUs (AMD EPYC).", "RPBE single point on a slab in our DFT code, with a search for lower electronic states, 2 runs (101 to 106 atoms): 56 to 71 s each on 16 vCPUs (AMD EPYC, Intel Xeon).", "rev-vdW-DF2 force constants of an adsorbate by finite differences in our DFT code (106 atoms): 673 s on 16 vCPUs (AMD EPYC)."]}